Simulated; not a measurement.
{"formula": "K3U2NpO9", "space_group": "P-3m1", "property": "band gap", "method": {"name": "HSE06, without phonons or spin–orbit coupling", "program": "dft", "known_error": "We have no test on such magnets, and in our tests on four magnetic dioxides of actinides HSE06 missed the measured gap by 0.3 eV on average."}, "notes": ["Whether the gap is direct is judged in the zone of the magnetic cell, which is twice as large as the crystal's primitive cell and folds its bands.", "Spin–orbit coupling, which is left out, splits a partly filled f shell, and may change this gap markedly.", "The remaining notes are on the crystal's structure and ground state.", "A partly filled 5f shell has several states in r²SCAN, and a calculation can end in one that is up to 0.1 eV per atom above the lowest, with another gap and another ranking of the magnetic orders.", "The ground state's moments on uranium and neptunium are the spins alone, without the orbital moments that spin–orbit coupling brings. The real moments on uranium and neptunium, and their order, may be quite different, or they may vanish.", "r²SCAN puts the filled 5f levels of uranium and neptunium too high and the empty ones too low, so the real gap may be much wider than r²SCAN's, as it was by 1.5 to 2 eV in our tests of three dioxides.", "r²SCAN can choose the wrong magnetic order, or give one to a crystal that really has none."], "caution": "The crystal's structure or ground state is in some doubt; see the notes after the results.", "structure": {"cell": {"a": 6.074, "c": 7.452}, "sites": [["K", "1a", 0, 0, 0], ["K", "2d", "1/3", "2/3", 0.3335], ["U", "2d", "1/3", "2/3", 0.8329], ["Np", "1b", 0, 0, 0.5], ["O", "3e", 0.5, 0, 0], ["O", "6i", 0.1661, 0.8339, 0.6666]], "relaxed_in": "r²SCAN", "starting_structure": "a calculated one from the Alexandria database"}, "values": {"band_gap_eV": 3.1, "gap_type": "direct", "least_direct_gap_eV": 3.1, "band_gap_with_spin_orbit_eV": null}, "ground_state": {"method": "r²SCAN", "program": "dft", "energy_above_hull_meV_per_atom": 13, "band_gap_eV": 0.88, "band_gap_with_spin_orbit_eV": 0.64, "magnetic_order": "antiferromagnetic"}, "notes_on_the_results": {"notes": ["HSE06 with spin–orbit coupling isn't set up here for magnets. The change that the coupling makes in r²SCAN would leave a gap of 2.86 eV, but what it does to this partly filled shell there needn't hold in HSE06.", "The remaining notes are on the crystal's structure and ground state.", "In its magnetic order, a distortion strains the crystal by up to 0.3% and shifts atoms by up to 0.09 Å, which is averaged out in the structure that is given."]}, "run_times": {"this_property": ["HSE06 single point with band energies, with its SCF unconverged, 2 runs (30 atoms, 18 k-points, bands at 6 k-points, spin-polarised): 1.8 to 7.8 min each on 16 vCPUs.", "HSE06 single point with band energies, 2 runs (30 atoms, 18 k-points, bands at 6 k-points, spin-polarised): 27 to 49 min each on 16 vCPUs (Intel Xeon).", "PBEsol+U single point, 2 runs (30 atoms, 8 k-points, spin-polarised): 77 to 79 s each on 4 vCPUs (Intel Xeon).", "PBEsol+U search for the lowest filling of the orbitals (30 atoms, 8 k-points, spin-polarised, light settings): 12 min on 4 vCPUs (Intel Xeon).", "Together these used 24 vCPU-hours."]}}